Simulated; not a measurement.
{"formula": "CoPd5Cu2", "space_group": "I4/mmm", "property": "Bader charges", "method": {"name": "r²SCAN, with Bader's analysis of the density", "program": "our DFT code", "known_error": "In our tests on over 100 crystals, our DFT code's and VASP's mean charges of an element differed by 0.01 e in the median, and by about 0.3 e at most, in perchlorates, where our DFT code's match a calculation with all the electrons."}, "notes": ["Sites are numbered by element in the order of the structure's list, and are given only where an element's atoms differ by 0.05 e or more.", "A Bader charge is not an oxidation state: in a salt it's usually smaller, and in an alloy it also counts how the atoms share the space.", "Our own script averages the atoms' charges, and gives any maximum of the density on a bond between two like atoms of a non-metal or metalloid to those atoms.", "Electrons between the atoms, as in an electride, count as an atom's unless the density has a maximum there.", "The remaining notes are on the crystal's structure and ground state.", "r²SCAN puts the magnetic metals Cr, Fe and Co too low in energy beside many of their compounds, so one that has been made can seem unstable, most of all where that element is among its competing phases.", "r²SCAN can give a metal moments that are too large, or that the real one lacks, and can choose the wrong order."], "caution": "The crystal's structure or ground state is in some doubt; see the notes after the results.", "values": {"mean_charges_e": {"Co": 0.54, "Pd": -0.21, "Cu": 0.26}, "charges_of_unlike_sites_e": {"Pd1": -0.11, "Pd2": -0.24}, "mean_basin_volumes_Å3": {"Co": 11.4, "Pd": 15.4, "Cu": 11.2}}, "structure": {"cell": {"a": 5.469, "c": 7.392}, "sites": [["Co", "2a", 0, 0, 0], ["Pd", "2b", 0, 0, 0.5], ["Pd", "8f", 0.25, 0.25, 0.25], ["Cu", "4c", 0, 0.5, 0]], "relaxed_in": "r²SCAN", "starting_structure": "a calculated one from the Alexandria database"}, "ground_state": {"method": "r²SCAN", "program": "our DFT code", "energy_above_hull_meV_per_atom": 41, "magnetic_order": "antiferromagnetic"}, "notes_on_the_results": {"notes": ["The remaining notes are on the crystal's structure and ground state.", "In its magnetic order, a distortion shifts atoms by up to 0.02 Å, which is averaged out in the structure that is given."]}, "run_times": {"this_property": ["Our DFT code, r²SCAN single point with Bader charges (32 atoms, 256 k-points, spin-polarised): 3.6 min on 16 vCPUs (Intel Xeon)."]}}